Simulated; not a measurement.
{"formula": "C6H15Cl2N", "space_group": "P-1", "property": "orbital make-up of the electronic states", "method": {"name": "r²SCAN+rVV10, with Löwdin's projections of the states", "program": "our DFT code", "known_error": "In our tests on 61 crystals, our DFT code and VASP agreed within 0.05 eV on a centre and 1 point on a share nine times in ten, but another choice of orbitals often changes a share by 10 to 60% of itself, and typically moves a centre by 0.1 eV, or by 0.3 for an early metal's d and 0.7 for a metal's p."}, "notes": ["Our DFT code projects the states on free atoms' orbitals, made orthogonal by Löwdin's method, and our own script averages over energy, so counts and shares are approximate.", "A shell's centre is the mean energy of the middle 80% of its filled states, over all its element's atoms, and its marks are the means around their 10% and 90% points. Its count includes its share of the bonds, so a formally empty shell has one too.", "Energies are from the valence-band top, and states are counted down to −12 eV. A shell may have gaps between its marks, so its centre is a mean and needn't be a level. Weight in a distant band can pull a mark far out, and the centre too.", "The shares of the highest filled and the lowest empty state are means over any states that are degenerate with them. Those within 0.3 eV can differ, since a flatter band nearby can outweigh that state.", "The rest of the states lies in shells that aren't named, such as most elements' outer s, or in no orbital, as between the atoms.", "The remaining notes are on the crystal's structure and ground state.", "In a crystal of molecules, the gap in r²SCAN+rVV10 was typically 35 to 45% narrower than by G₀W₀ in our tests."], "caution": "Some of these results are doubtful; see the notes after them.", "structure": {"cell": {"a": 6.884, "b": 7.973, "c": 8.6, "alpha": 67.61, "beta": 84.49, "gamma": 89.15}, "sites": [["C", "2i", 0.1524, 0.4267, 0.2875], ["C", "2i", 0.1692, 0.8572, 0.3846], ["C", "2i", 0.2307, 0.2516, 0.8756], ["C", "2i", 0.2725, 0.2601, 0.3092], ["C", "2i", 0.2997, 0.9864, 0.2371], ["C", "2i", 0.3205, 0.295, 0.0102], ["H", "2i", -0.0013, 0.3981, 0.2833], ["H", "2i", 0.0193, 0.8593, 0.3523], ["H", "2i", 0.0792, 0.2918, 0.8671], ["H", "2i", 0.0789, 0.1768, 0.1793], ["H", "2i", 0.1638, 0.4629, 0.3963], ["H", "2i", 0.1701, 0.8854, 0.4992], ["H", "2i", 0.2024, 0.5432, 0.1737], ["H", "2i", 0.2238, 0.7207, 0.4144], ["H", "2i", 0.2412, 0.1103, 0.8892], ["H", "2i", 0.2364, 0.1551, 0.4341], ["H", "2i", 0.2987, 0.948, 0.1281], ["H", "2i", 0.2947, 0.4366, 0.9911], ["H", "2i", 0.4297, 0.2879, 0.2926], ["H", "2i", 0.4505, 0.9891, 0.2655], ["H", "2i", 0.4773, 0.2715, 0.0081], ["N", "2i", 0.2318, 0.1788, 0.1835], ["Cl", "2i", 0.2083, 0.8159, 0.8479], ["Cl", "2i", 0.364, 0.3817, 0.6762]], "relaxed_in": "r²SCAN+rVV10", "starting_structure": "a measured one from the Crystallography Open Database"}, "values": {"filled_shells": {"C 2p": {"electrons_per_atom": 3.0, "centre_eV": -4.62, "lower_mark_eV": -7.9, "upper_mark_eV": -2.7}, "H 1s": {"electrons_per_atom": 0.7, "centre_eV": -4.94, "lower_mark_eV": -10.1, "upper_mark_eV": -2.6}, "N 2p": {"electrons_per_atom": 3.3, "centre_eV": -6.81, "lower_mark_eV": -10.4, "upper_mark_eV": -2.8}, "Cl 3p": {"electrons_per_atom": 5.4, "centre_eV": -1.16, "lower_mark_eV": -4.4, "upper_mark_eV": -0.1}}, "shares_within_0.3_eV_of_the_valence_band_top_percent": {"Cl 3p": 90, "C 2p": 5, "N 2p": 1, "H 1s": 1, "the rest": 2}, "shares_within_0.3_eV_of_the_conduction_band_bottom_percent": {"C 2p": 40, "Cl 3p": 27, "H 1s": 4, "N 2p": 1, "the rest": 29}, "shares_of_the_highest_filled_state_percent": {"Cl 3p": 81, "C 2p": 9, "N 2p": 5, "H 1s": 3, "the rest": 2}, "shares_of_the_lowest_empty_state_percent": {"C 2p": 40, "Cl 3p": 26, "H 1s": 4, "N 2p": 1, "the rest": 30}}, "ground_state": {"method": "r²SCAN+rVV10", "program": "our DFT code", "energy_above_hull_meV_per_atom": 95, "magnetic_order": "none"}, "notes_on_the_results": {"notes": ["What a shell has below the lowest energy that is counted, as in the 2s bands of N, O and F, is left out, so its count can be short. That limit may run through a band here, so the marks and centres of H 1s and N 2p may depend on it.", "The remaining notes are on the crystal's structure and ground state.", "Its volume ends 5% smaller than in the measured structure from which it began. The calculation leaves out thermal and zero-point expansion."]}, "run_times": {"this_property": ["Our DFT code, r²SCAN+rVV10 single point with density of states (48 atoms, 4×4×4 k-mesh, 448-point k-mesh for the density of states): 49 s on 16 vCPUs (AMD EPYC)."]}}